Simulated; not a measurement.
{"formula": "Hf3ZrRu2", "space_group": "P4/mmm", "property": "plasma frequency and Fermi velocity", "method": {"name": "r²SCAN", "program": "The DFT code and BoltzTraP2 26.3.1", "known_error": "In our tests on 28 metals, its plasma frequencies missed the measured ones by 13% in the median and were mostly too high, most of all in the magnets Fe and FeSn, at 1.7 and 2.6 times the measured."}, "notes": ["BoltzTraP2 interpolated the bands from 424 irreducible k-points. The sums over the Fermi surface are at 300 K, without spin–orbit coupling. The plasma frequency is Drude's, unscreened. All electrons are taken to have one mean free path λ, which isn't calculated. Correlations that make electrons heavier are left out."], "values": {"plasma_frequency_eV": 4.12, "rms_fermi_velocity_1e5_m_per_s": 4.65, "resistivity_times_mean_free_path_1e-16_ohm_m2": 14.2, "lowest_plasma_frequency_eV": 3.4, "highest_plasma_frequency_eV": 4.43, "resistivity_times_mean_free_path_along_best_axis_1e-16_ohm_m2": 12.3, "resistivity_times_mean_free_path_along_worst_axis_1e-16_ohm_m2": 20.3}, "structure": {"cell": {"a": 3.239, "c": 10.686}, "sites": [["Hf", "1a", 0, 0, 0], ["Hf", "2g", 0, 0, 0.3012], ["Zr", "1d", 0.5, 0.5, 0.5], ["Ru", "2h", 0.5, 0.5, 0.151]], "relaxed_in": "r²SCAN", "starting_structure": "a calculated one from the Alexandria database"}, "ground_state": {"method": "r²SCAN", "program": "dft", "energy_above_hull_meV_per_atom": 41, "magnetic_order": "none"}, "notes_on_the_results": {"notes": ["The plasma frequency is 4.43 eV in the ab plane and 3.40 along c, with a root mean square of 4.12. On their own k-mesh, these sums have 0.56 states per eV and atom at the Fermi level.", "The resistivity times λ is 12.3 × 10⁻¹⁶ Ω m² in the ab plane and 20.3 along c, with a harmonic mean of 14.2."]}, "run_times": {"this_property": ["r²SCAN single point with band energies, 2 runs (6 atoms, 392 k-points): 16 s (bands at 72 k-points) and 21 s (bands at 180 k-points) on 4 vCPUs (AMD EPYC).", "r²SCAN single point with band energies, 3 runs (6 atoms, 392 k-points): from 12 s (bands at 424 k-points) to 13 s (bands at 320 k-points) on 16 vCPUs (AMD EPYC), summing to 37 s.", "BoltzTraP2, band interpolation and Boltzmann transport, 3 runs (6 atoms): from 6 s (6 bands, 72 irreducible k-points) to 7 s (6 bands, 424 irreducible k-points) on 4 vCPUs (AMD EPYC), summing to 19 s.", "Together these used 14 vCPU-minutes."]}}